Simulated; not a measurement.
{"formula": "Ba2AuAl", "space_group": "R3m", "property": "Bader charges", "method": {"name": "r²SCAN+rVV10, with Bader's analysis of the density", "program": "our DFT code", "known_error": "In our tests on over 100 crystals, our DFT code's and VASP's mean charges of an element differed by 0.01 e in the median, and by about 0.3 e at most, in perchlorates, where our DFT code's match a calculation with all the electrons."}, "notes": ["A Bader charge is not an oxidation state: in a salt it's usually smaller, and in an alloy it also counts how the atoms share the space.", "Our own script averages the atoms' charges, and gives any maximum of the density on a bond between two like atoms of a non-metal or metalloid to those atoms.", "Electrons between the atoms, as in an electride, count as an atom's unless the density has a maximum there.", "The values leave out spin–orbit coupling."], "caution": "The crystal's structure or ground state is in some doubt; see the notes after the results.", "values": {"mean_charges_e": {"Ba": 0.83, "Au": -2.2, "Al": 0.54}, "mean_basin_volumes_Å3": {"Ba": 49.2, "Au": 39.3, "Al": 22.3}}, "structure": {"cell": {"a": 4.592, "c": 26.294}, "sites": [["Ba", "3a", 0, 0, 0], ["Ba", "3a", 0, 0, 0.1687], ["Au", "3a", 0, 0, 0.4176], ["Al", "3a", 0, 0, 0.7513]], "relaxed_in": "r²SCAN+rVV10", "starting_structure": "a calculated one from the Alexandria database"}, "ground_state": {"method": "r²SCAN+rVV10", "program": "our DFT code", "energy_above_hull_meV_per_atom": 53, "magnetic_order": "ferromagnetic", "kind_of_order_is_decided_in_this_method": false}, "notes_on_the_results": {"notes": ["The remaining notes are on the crystal's structure and ground state.", "The magnetic order is undecided, since no order with opposed spins was tried. DFT often gives a metal weak moments that the real one lacks, so this one's may not be real."]}, "run_times": {"this_property": ["Our DFT code, r²SCAN+rVV10 single point with Bader charges (4 atoms, 1,350 k-points, spin-polarised): 51 s on 16 vCPUs (AMD EPYC)."]}}